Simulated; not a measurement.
{"formula": "Y5Ru2Pt", "space_group": "I4/mcm", "property": "relaxed structure and formation energy", "method": {"name": "r²SCAN", "program": "dft", "known_error": "On alloys and other crystals with few anions or none in our tests, it missed measured formation enthalpies by 0.05 eV per atom and volumes by 1.5% on average. Its competing phases and elements may have used any of our builds. Put on one zero, their energies agreed within 0.13 meV per atom in nine of ten, but about one magnetic run in fifty ended in another state."}, "notes": ["The values with spin–orbit coupling rest on a further run, with no atom moved and the spins started along c. All the others leave it out.", "The hull is built from a list of measured and predicted phases of these elements, in the same method. Most of those were relaxed by a learned potential and then loosely by DFT, which in a few left the potential's cell as it was.", "In our tests the cohesive energies of 22 transition metals missed by 0.4 eV per atom on average, and a compound carries its elements' errors in proportion.", "The states at the Fermi level are averaged over about 0.1 eV.", "A label such as Y1 counts that element's sites, in the structure's order.", "The formation energy is relative to hcp Y (ferromagnetic in r²SCAN, unlike the real metal; the moments lower that metal by about 40 meV per Y atom), hcp Ru and fcc Pt.", "Our list of phases has no other structure of this formula, so none was compared."], "caution": "Some of these results are doubtful; see the notes after them.", "values": {"formation_energy_eV_per_atom": -0.562, "energy_above_hull_meV_per_atom": 23, "cohesive_energy_eV_per_atom": 5.42, "band_gap_eV": 0.0, "states_at_fermi_level_per_eV_per_atom": 0.76, "unenhanced_sommerfeld_coefficient_mJ_per_K2_per_mol_of_atoms": 1.79, "density_g_per_cm3": 7.34, "volume_Å3_per_atom": 23.81, "magnetic_order": "ferromagnetic", "kind_of_order_is_decided_in_this_method": false, "net_moment_μB_per_formula_unit": 0.53, "formation_energy_with_spin_orbit_eV_per_atom": -0.557, "band_gap_with_spin_orbit_eV": 0.0, "states_at_fermi_level_with_spin_orbit_per_eV_per_atom": 0.81, "dimensions_of_bonding": 3, "is_polar": false, "nearest_neighbours_Å": {"Ru–Ru": 2.54, "Y–Ru": 2.89, "Y–Pt": 3.12}, "neighbours": {"Y1": "4 Ru at 2.92 Å, 8 Y at 3.36 Å and 2 Pt at 3.52 Å", "Y2": "3 Ru (1 at 2.89 and 2 at 2.98 Å), 2 Pt at 3.12 Å and 4 Y (2 at 3.36, 1 at 3.44 and 1 at 3.67 Å)", "Ru": "1 Ru at 2.54 Å and 8 Y (2 at 2.89, 2 at 2.92 and 4 at 2.98 Å)", "Pt": "10 Y (8 at 3.12 and 2 at 3.52 Å)"}, "lowest_mixture_of_other_formulas": [{"formula": "Y7Ru3", "space_group": "Pnma", "share_of_atoms": 0.556, "formation_energy_eV_per_atom": -0.326, "structure_is_by_analogy": true}, {"formula": "Y2RuPt", "space_group": "P4/mmm", "share_of_atoms": 0.333, "formation_energy_eV_per_atom": -0.85, "structure_is_from": "Alexandria"}, {"formula": "Y5Pt3", "space_group": "P4/ncc", "share_of_atoms": 0.111, "formation_energy_eV_per_atom": -1.088, "structure_is_from": "Alexandria"}], "energy_above_that_mixture_meV_per_atom": 23}, "structure": {"cell": {"a": 7.359, "c": 14.07}, "sites": [["Y", "4c", 0, 0, 0], ["Y", "16l", 0.1762, 0.6762, 0.1407], ["Ru", "8h", 0.3779, 0.8779, 0], ["Pt", "4a", 0, 0, 0.25]], "relaxed_in": "r²SCAN", "before_relaxation": {"source": "a calculated one from the Alexandria database", "space_group": "I4/mcm", "cell": {"a": 7.418, "c": 13.947}, "sites": [["Y", "4c", 0, 0, 0], ["Y", "16l", 0.1741, 0.6741, 0.1407], ["Ru", "8h", 0.3747, 0.8747, 0], ["Pt", "4a", 0, 0, 0.25]]}}, "notes_on_the_results": {"notes": ["DFT reaches this structure both by itself and after a learned potential has taken the relaxation's first steps. No distortion of lower symmetry was looked for, except any that an order of spins or orbitals brings, so the crystal may be unstable against one.", "The magnetic order is undecided, since the lowest states are too close to rank with confidence. DFT often gives a metal weak moments that the real one lacks, so this one's may not be real."]}, "run_times": {"relaxation_and_ground_state": ["The learned potential PET-MAD, first guess at the structure, which DFT may not use (16 atoms): 13 s on 4 vCPUs (AMD EPYC).", "r²SCAN single point, 4 runs (16 atoms): from 13 s (5×5×5 k-mesh, light settings) to 30 s (3×3×3 k-mesh, spin-polarised) on 4 vCPUs (AMD EPYC), summing to 92 s.", "r²SCAN single point, 11 runs (16 atoms, spin-polarised): from 11 s (5×5×5 k-mesh, light settings) to 45 s (245 k-points) on 16 vCPUs (AMD EPYC), summing to 4.2 min.", "r²SCAN relaxation, 2 runs (16 atoms, 5×5×5 k-mesh): 8 s (2 steps) and 13 s (9 steps) on 16 vCPUs (AMD EPYC).", "r²SCAN relaxation (16 atoms, 36 k-points, 4 steps): 16 s on 4 vCPUs (AMD EPYC).", "r²SCAN single point with band energies (16 atoms, 245 k-points, bands at 70 k-points, spin-polarised): 62 s on 16 vCPUs (AMD EPYC).", "r²SCAN single point with density of states (16 atoms, 75 k-points, 600-point k-mesh for the density of states, spin-polarised): 26 s on 16 vCPUs (AMD EPYC).", "r²SCAN+SOC single point with density of states (16 atoms, 75 k-points, 600-point k-mesh for the density of states): 91 s on 16 vCPUs (AMD EPYC).", "Together these used 2.1 vCPU-hours."]}}